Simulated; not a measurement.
{"formula": "Fr2CuInCl6", "space_group": "Fm-3m", "property": "spin–orbit splittings at the band edges", "method": {"name": "r²SCAN with spin–orbit coupling", "program": "dft", "known_error": "In our tests on 11 semiconductors with no atom heavier than tellurium, r²SCAN's split-off energies were typically 5% under the measured ones (in Carrier and Wei, arXiv:cond-mat/0403409), while its gaps are usually too narrow, and its spin splittings have had only one test against measurement (Sakano et al., arXiv:1205.3005)."}, "notes": ["The bands, and so the gap, were made self-consistent with spin–orbit coupling, with no atom moved.", "The crystal has an inversion, which with time reversal keeps every level twofold, so no band's spins are split.", "The remaining notes are on the crystal's structure and ground state.", "Nearly all the compounds of Fr from which the hull is built are copies of like elements' compounds, so a missing competing phase is likelier than usual.", "r²SCAN binds monovalent Cu in halides too weakly against divalent Cu and the metal, by 0.3 to 0.5 eV for each Cu atom in our tests against measurement. So it makes the real CuCl, CuBr and CuI unstable, and halides with less Cu too stable.", "r²SCAN+rVV10 puts Cu's and Ag's filled d levels too high, so such a compound's gap is typically 1 to 2 eV too narrow, and can close."], "values": {"r²SCAN_gap_without_the_coupling_eV": 0.08, "r²SCAN_gap_with_the_coupling_eV": 0.07, "valence_top_at": "Γ", "conduction_bottom_at": "Γ", "valence_spin_splitting_meV": 0, "valence_spin_splitting_coefficient_α_eV_Å": 0, "conduction_spin_splitting_meV": 0, "conduction_spin_splitting_coefficient_α_eV_Å": 0}, "structure": {"cell": {"a": 10.215}, "sites": [["Fr", "8c", 0.25, 0.25, 0.25], ["Cu", "4a", 0, 0, 0], ["In", "4b", 0.5, 0.5, 0.5], ["Cl", "24e", 0.2486, 0, 0]], "relaxed_in": "r²SCAN+rVV10", "starting_structure": "a guess, made by putting other elements into another crystal's structure, with its cell estimated from like compounds, by learned potentials and a fit to DFT's volumes"}, "ground_state": {"method": "r²SCAN+rVV10", "program": "dft", "energy_above_hull_meV_per_atom": 22, "magnetic_order": "none"}, "notes_on_the_results": {"notes": ["Without the coupling, neither edge is a threefold level that lies clear of the other bands, so no split-off energy is given."]}, "run_times": {"this_property": ["r²SCAN single point, 2 runs (10 atoms): 10 s (4×4×4 k-mesh) and 17 s (7×7×7 k-mesh) on 4 vCPUs (Intel Xeon).", "r²SCAN single point with band energies, 2 runs (10 atoms, 6×6×6 k-mesh): 16 s (bands at 2 k-points) and 31 s (bands at 47 k-points) on 4 vCPUs (Intel Xeon).", "r²SCAN+SOC single point with band energies (10 atoms, 5×5×5 k-mesh, with a search for the band edges over many further k-points): 72 s on 16 vCPUs (Intel Xeon).", "Together these used 24 vCPU-minutes."]}}